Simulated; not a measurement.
{"series": "Ions by the loss of NCO from InMeₙ(NCO), in the gas", "what_changes": "the number of Me ligands, n", "about": "These values are gathered from the members' own records, and the series may have further members that aren't given here. A pair of members is compared in the methods that have both. The methods disagree on it if two put it in opposite orders, each by more than any stated margin, and it's otherwise too close to tell if one is within that margin. Signs are counted likewise. A percentage is null where the mean size is within the margin. Agreement between methods doesn't show that they're right.", "quantities": [{"quantity": "the threshold at 0 K of dissociative attachment, with the electron on what is lost, in eV", "methods_and_checks": ["A threshold is the least energy that an electron has to bring for the parts at rest, with no barrier or resonance calculated, and a negative one means that the step gives out energy. Single points in PySCF, in a triple-zeta basis with diffuse functions (quadruple zeta for CCSD(T)), on ωB97X-D3(BJ) structures, with a shared spin–orbit shift and, unless the value is vertical, zero-point energy. A member may never have been made. Each ion has the lowest form that any start reached. Other isomers weren't searched for, and may lie lower. Thresholds of attachment aren't checked against measurements."], "members": [{"member": "e⁻ + In(NCO) → In + NCO⁻", "ωB97M-V": 0.65, "PBE0-D3(BJ)": 0.71, "r²SCAN-D4": 0.75, "B2GP-PLYP-D3(BJ)": 0.73, "CCSD(T)": 0.61}, {"member": "e⁻ + InMe(NCO) → InMe + NCO⁻", "ωB97M-V": -0.91, "PBE0-D3(BJ)": -0.76, "r²SCAN-D4": -0.64, "B2GP-PLYP-D3(BJ)": -0.9, "CCSD(T)": -1.01}, {"member": "e⁻ + InMe2(NCO) → InMe2 + NCO⁻", "ωB97M-V": 0.7, "PBE0-D3(BJ)": 0.7, "r²SCAN-D4": 0.67, "B2GP-PLYP-D3(BJ)": 0.71, "CCSD(T)": 0.66}], "agreement": {"margin": 0.05, "all methods": {"on_each_member's_sign": {"agree": 3, "disagree": 0}, "on_each_pair's_order": {"agree": 2, "disagree": 0, "too_close_to_tell": 1}}, "PBE0-D3(BJ) against ωB97M-V": {"on_each_member's_sign": {"agree": 3, "disagree": 0}, "on_each_pair's_order": {"agree": 2, "disagree": 0, "too_close_to_tell": 1}, "mean_difference": 0.07, "mean_absolute_difference_as_percent_of_the_mean_size": 9.3, "mean_absolute_difference_in_changes_between_members_as_percent_of_their_mean_size": 9.3}, "r²SCAN-D4 against ωB97M-V": {"on_each_member's_sign": {"agree": 3, "disagree": 0}, "on_each_pair's_order": {"agree": 2, "disagree": 0, "too_close_to_tell": 1}, "mean_difference": 0.113, "mean_absolute_difference_as_percent_of_the_mean_size": 17.7, "mean_absolute_difference_in_changes_between_members_as_percent_of_their_mean_size": 18.6}, "B2GP-PLYP-D3(BJ) against ωB97M-V": {"on_each_member's_sign": {"agree": 3, "disagree": 0}, "on_each_pair's_order": {"agree": 2, "disagree": 0, "too_close_to_tell": 1}, "mean_difference": 0.0333, "mean_absolute_difference_as_percent_of_the_mean_size": 4.4, "mean_absolute_difference_in_changes_between_members_as_percent_of_their_mean_size": 4.3}, "CCSD(T) against ωB97M-V": {"on_each_member's_sign": {"agree": 3, "disagree": 0}, "on_each_pair's_order": {"agree": 2, "disagree": 0, "too_close_to_tell": 1}, "mean_difference": -0.06, "mean_absolute_difference_as_percent_of_the_mean_size": 8.0, "mean_absolute_difference_in_changes_between_members_as_percent_of_their_mean_size": 3.7}}}, {"quantity": "the threshold at 0 K of dissociative ionisation, in eV", "methods_and_checks": ["A threshold is the least energy that an electron has to bring for the parts at rest, with no barrier or resonance calculated, and a negative one means that the step gives out energy. Single points in PySCF, in a triple-zeta basis with diffuse functions (quadruple zeta for CCSD(T)), on ωB97X-D3(BJ) structures, with a shared spin–orbit shift and, unless the value is vertical, zero-point energy. A member may never have been made. Each ion has the lowest form that any start reached. Other isomers weren't searched for, and may lie lower. The check that follows covers only the members that are marked as within it. On 16 measured thresholds of dissociative ionisation (of halomethanes, three hydrides and three carbonyls), ωB97M-V is off by a mean of 0.25 eV (2.1%), which passes the limit of 3% that was set beforehand, as do its trends."], "members": [{"member": "e⁻ + In(NCO) → In⁺ + NCO + 2 e⁻", "ωB97M-V": 9.9, "PBE0-D3(BJ)": 9.95, "r²SCAN-D4": 10.01, "B2GP-PLYP-D3(BJ)": 10.06, "CCSD(T)": 9.95}, {"member": "e⁻ + InMe(NCO) → InMe⁺ + NCO + 2 e⁻", "ωB97M-V": 9.98, "PBE0-D3(BJ)": 9.94, "r²SCAN-D4": 9.97, "B2GP-PLYP-D3(BJ)": 10.02, "CCSD(T)": 10.0}, {"member": "e⁻ + InMe2(NCO) → InMe2⁺ + NCO + 2 e⁻", "ωB97M-V": 9.99, "PBE0-D3(BJ)": 9.92, "r²SCAN-D4": 9.92, "B2GP-PLYP-D3(BJ)": 10.09, "CCSD(T)": 10.1}], "agreement": {"margin": 0.05, "all methods": {"on_each_member's_sign": {"agree": 3, "disagree": 0}, "on_each_pair's_order": {"agree": 0, "disagree": 1, "too_close_to_tell": 2}}, "PBE0-D3(BJ) against ωB97M-V": {"on_each_member's_sign": {"agree": 3, "disagree": 0}, "on_each_pair's_order": {"agree": 0, "disagree": 0, "too_close_to_tell": 3}, "mean_difference": -0.02, "mean_absolute_difference_as_percent_of_the_mean_size": 0.5, "mean_absolute_difference_in_changes_between_members_as_percent_of_their_mean_size": 133.3}, "r²SCAN-D4 against ωB97M-V": {"on_each_member's_sign": {"agree": 3, "disagree": 0}, "on_each_pair's_order": {"agree": 0, "disagree": 1, "too_close_to_tell": 2}, "mean_difference": 0.01, "mean_absolute_difference_as_percent_of_the_mean_size": 0.6, "mean_absolute_difference_in_changes_between_members_as_percent_of_their_mean_size": 200.0}, "B2GP-PLYP-D3(BJ) against ωB97M-V": {"on_each_member's_sign": {"agree": 3, "disagree": 0}, "on_each_pair's_order": {"agree": 0, "disagree": 0, "too_close_to_tell": 3}, "mean_difference": 0.1, "mean_absolute_difference_as_percent_of_the_mean_size": 1.0, "mean_absolute_difference_in_changes_between_members_as_percent_of_their_mean_size": 133.3}, "CCSD(T) against ωB97M-V": {"on_each_member's_sign": {"agree": 3, "disagree": 0}, "on_each_pair's_order": {"agree": 1, "disagree": 0, "too_close_to_tell": 2}, "mean_difference": 0.06, "mean_absolute_difference_as_percent_of_the_mean_size": 0.6, "mean_absolute_difference_in_changes_between_members_as_percent_of_their_mean_size": 100.0}}}, {"quantity": "the threshold at 0 K of dissociative attachment, with the electron on what remains, in eV", "methods_and_checks": ["A threshold is the least energy that an electron has to bring for the parts at rest, with no barrier or resonance calculated, and a negative one means that the step gives out energy. Single points in PySCF, in a triple-zeta basis with diffuse functions (quadruple zeta for CCSD(T)), on ωB97X-D3(BJ) structures, with a shared spin–orbit shift and, unless the value is vertical, zero-point energy. A member may never have been made. Each ion has the lowest form that any start reached. Other isomers weren't searched for, and may lie lower. Thresholds of attachment aren't checked against measurements."], "members": [{"member": "e⁻ + In(NCO) → In⁻ + NCO", "note": "One determinant may give only part of the spin–orbit lowering of the free In⁻, so thresholds that produce it may be too high.", "ωB97M-V": 3.89, "PBE0-D3(BJ)": 3.75, "r²SCAN-D4": 3.65, "B2GP-PLYP-D3(BJ)": 4.1, "CCSD(T)": 3.89}, {"member": "e⁻ + InMe(NCO) → InMe⁻ + NCO", "ωB97M-V": 2.47, "PBE0-D3(BJ)": 2.43, "r²SCAN-D4": 2.41, "B2GP-PLYP-D3(BJ)": 2.59, "CCSD(T)": 2.42}, {"member": "e⁻ + InMe2(NCO) → InMe2⁻ + NCO", "ωB97M-V": 2.95, "PBE0-D3(BJ)": 2.95, "r²SCAN-D4": 2.85, "B2GP-PLYP-D3(BJ)": 3.07, "CCSD(T)": 2.92}], "agreement": {"margin": 0.05, "all methods": {"on_each_member's_sign": {"agree": 3, "disagree": 0}, "on_each_pair's_order": {"agree": 3, "disagree": 0}}, "PBE0-D3(BJ) against ωB97M-V": {"on_each_member's_sign": {"agree": 3, "disagree": 0}, "on_each_pair's_order": {"agree": 3, "disagree": 0}, "mean_difference": -0.06, "mean_absolute_difference_as_percent_of_the_mean_size": 1.9, "mean_absolute_difference_in_changes_between_members_as_percent_of_their_mean_size": 9.9}, "r²SCAN-D4 against ωB97M-V": {"on_each_member's_sign": {"agree": 3, "disagree": 0}, "on_each_pair's_order": {"agree": 3, "disagree": 0}, "mean_difference": -0.133, "mean_absolute_difference_as_percent_of_the_mean_size": 4.3, "mean_absolute_difference_in_changes_between_members_as_percent_of_their_mean_size": 12.7}, "B2GP-PLYP-D3(BJ) against ωB97M-V": {"on_each_member's_sign": {"agree": 3, "disagree": 0}, "on_each_pair's_order": {"agree": 3, "disagree": 0}, "mean_difference": 0.15, "mean_absolute_difference_as_percent_of_the_mean_size": 4.8, "mean_absolute_difference_in_changes_between_members_as_percent_of_their_mean_size": 6.3}, "CCSD(T) against ωB97M-V": {"on_each_member's_sign": {"agree": 3, "disagree": 0}, "on_each_pair's_order": {"agree": 3, "disagree": 0}, "mean_difference": -0.0267, "mean_absolute_difference_as_percent_of_the_mean_size": 0.9, "mean_absolute_difference_in_changes_between_members_as_percent_of_their_mean_size": 3.5}}}]}